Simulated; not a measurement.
{"formula": "CsSb(PO4)2", "space_group": "P-3", "property": "point defect", "of": {"defect": "O vacancy", "site": ["O", "2d", "1/3", "2/3", 0.1528]}, "method": {"name": "HSE06 supercell at one k-point, with the atoms held where r²SCAN left them after a search in PBEsol, and corrected for its size", "program": "VASP 6.6.1, with our DFT code for the band gap and the permittivities, and pydefect 0.10.1 for the correction", "known_error": "Seven anion vacancies' levels were 0.5 eV from measured ones on average."}, "notes": ["VASP then ran HSE06 on three of the defect's structures and on the perfect cell, with the atoms held. Those are the states that were stable in r²SCAN or might become so, and the hybrid hasn't tested any other charge. The valence-band top is the perfect cell's highest level, moved by r²SCAN's step from its k-point to the true top, and the gap of 5.2 eV is HSE06's by our DFT code. These values leave out spin–orbit coupling, which hardly changes the ground state's gap.", "The remaining notes are on the crystal's structure and ground state.", "The gap in r²SCAN is typically 20 to 30% too narrow, by our tests."], "caution": "Some of these results are doubtful; see the notes after them.", "structure": {"cell": {"a": 4.851, "c": 9.269}, "sites": [["Cs", "1a", 0, 0, 0], ["Sb", "1b", 0, 0, 0.5], ["P", "2d", "1/3", "2/3", 0.3123], ["O", "2d", "1/3", "2/3", 0.1528], ["O", "6g", 0.0551, 0.3498, 0.3745]], "relaxed_in": "r²SCAN", "starting_structure": "a measured one from the Crystallography Open Database"}, "values": {"host_band_gap_eV": 5.24, "stable_charges": [2, 1, 0], "further_charges_may_be_stable": true, "transition_levels": [{"charges": "+2/+1", "above_valence_band_eV": 1.73, "below_conduction_band_eV": 3.51}, {"charges": "+1/0", "above_valence_band_eV": 2.13, "below_conduction_band_eV": 3.11}]}, "ground_state": {"method": "r²SCAN", "program": "our DFT code", "energy_above_hull_meV_per_atom": 0, "magnetic_order": "none"}, "notes_on_the_results": {"notes": ["Charges from +2 to 0 were calculated, in a supercell of 48 atoms whose images lie 9.7 Å apart. There, at one mean-value k-point, away from Γ, VASP relaxed seven defect structures with PBEsol, and then, with r²SCAN, the best at each charge that the defect held. A relaxation stops, often at its first step in the second functional, once it is predicted to gain under 4 meV more in the first or 8 meV in the second, and that gain is counted. One that runs out of steps may have up to 50 meV left. The size correction (after Kumagai and Oba) uses a static permittivity of 6.0 to 6.7 by axis. Of two sites it is on the one that is lowest at a charge of +2, by 1.07 eV in PBEsol. Its other charges were started only there, and on another site its levels may differ.", "As the Fermi level rises through the gap, the defect's charge goes from +2 to +1, then 0. (+2/+1) lies 1.73 eV above the valence-band top and 3.51 eV below the conduction-band bottom. (+1/0) lies 2.13 eV above the valence-band top and 3.11 eV below the conduction-band bottom. No negative state was found to be stable in the gap.", "Counting from the valence-band top, the study from r²SCAN's energies, in the same gap, has (+2/+1) at 1.69 eV; (+1/0) at 2.24 eV.", "At a charge of +2, its nearest P (at first 1.48 Å away) moves about 0.8 Å outwards. At a charge of +1, with one unpaired electron and 45% of the atoms' spin on one P, its nearest P (at first 1.48 Å away) moves about 0.15 Å outwards. At a charge of 0, its nearest P (at first 1.48 Å away) moves about 0.15 Å inwards.", "At a charge of +2, HSE06 leaves a force of 0.7 eV/Å, net of any in the perfect cell, on an atom, so that state might gain up to some tenths of an eV by relaxing.", "No run was made at a negative charge, since the search stops where PBEsol shows no level of the defect's own for more electrons, so such a state isn't ruled out.", "HSE06 often makes so wide a gap too narrow, by a few tenths of an eV or, in the widest, by over 2 eV, so levels may lie further from one edge or both than is given, and one just inside the true gap may be missed."]}, "run_times": {"this_property": ["Our DFT code, r²SCAN single point (12 atoms, 75 k-points): 6 s on 4 vCPUs (AMD EPYC).", "Our DFT code, HSE06 single point with band energies (12 atoms, 32 k-points, bands at 1 k-point): 22 s on 16 vCPUs (AMD EPYC).", "Our DFT code, r²SCAN single point with band energies (12 atoms, 144 k-points, bands at 4 k-points): 9 s on 4 vCPUs (AMD EPYC).", "Our DFT code, r²SCAN DFPT Γ-point phonons, permittivity and Born charges with their ground state (12 atoms, 75 k-points, further k-points of its own for the field's response): 21 s on 16 vCPUs (AMD EPYC).", "pydefect, finite-size charge corrections, 9 runs: 2 to 3 s each on 4 vCPUs, summing to 19 s.", "Its runs, timed or not, include those on the perfect crystal, and the semilocal search for the defect's structures."]}}